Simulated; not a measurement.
{"formula": "Sr", "space_group": "Fm-3m", "property": "relaxed structure and ground state", "method": {"name": "PBE+D3", "program": "dft", "in_general": "The crystal is relaxed with density functional theory in a plane-wave PAW code, using PBE+D3, with spin. That is PBE, a GGA functional, with the D3(BJ) correction for dispersion forces. DFT starts from a learned potential's guess (PET-MAD or PET-OMat) where that lies near the starting structure, and from the starting structure too where the guess goes far. A few collinear magnetic orders are tried wherever a moment survives, and the relaxation keeps the starting symmetry unless such an order lowers it. All this is at 0 K, for perfectly ordered crystals, without zero-point energy, spin–orbit coupling or a Hubbard U."}, "values": {"volume_Å3_per_atom": 52.11, "density_g_per_cm3": 2.79, "formation_energy_eV_per_atom": 0.0, "band_gap_eV": 0.0, "magnetic_order": "none"}, "structure": {"cell": {"a": 5.929}, "sites": [["Sr", "4a", 0, 0, 0]], "relaxed_in": "PBE+D3", "starting_structure": "a measured one from the Crystallography Open Database", "before_relaxation": {"space_group": "Fm-3m", "cell": {"a": 6.085}, "sites": [["Sr", "4a", 0, 0, 0]]}}, "measured": ["Measured at an unlisted temperature: a = 6.085 Å (Wyckoff, Crystal Structures, volume 1, 1963; COD 9008484). The relaxed volume is 7.5% smaller."], "notes_on_the_results": {"notes": ["Relaxed Sr: space group Fm-3m, 1 atom in the primitive cell, 52.11 Å³ per atom, 2.79 g/cm³", "Neighbours: Sr has 12 Sr at 4.19 Å [cuboctahedron].", "Formation energy: 0.000 eV per atom, from fcc Sr (space group Fm-3m).", "Magnetism: no moments survive from a start with parallel spins. The first, coarse run had moments, which died in the relaxation.", "Band gap (PBE+D3): none, or under 0.05 eV, as the valence and conduction bands touch or nearly do. The density of states at the Fermi level, averaged over about 0.1 eV, is 1.15 per eV per atom."]}, "run_times": {"this_calculation": ["PBE+D3 single point (1 atom, 6×6×6 k-mesh, spin-polarised): 1 s on 4 vCPUs (AMD EPYC).", "PBE+D3 relaxation, 3 runs (1 atom): from 2 s (16×16×16 k-mesh, 2 steps) to 16 s (12×12×12 k-mesh, spin-polarised, 6 steps) on 4 vCPUs, summing to 26 s.", "PBE+D3 single point with band energies (1 atom, 1,024 k-points, bands at 145 k-points): 1 s on 4 vCPUs (AMD EPYC).", "s-dftd3, D3 dispersion energies at several volumes (1 atom): 2 s on 4 vCPUs (Intel Xeon).", "Together these used 2.0 vCPU-minutes."]}}